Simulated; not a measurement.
{"formula": "Hf2RhCu", "space_group": "P4/mmm", "property": "Bader charges", "method": {"name": "r²SCAN, with Bader's analysis of the density", "program": "our DFT code", "known_error": "In our tests on over 100 crystals, our DFT code's and VASP's mean charges of an element differed by 0.01 e in the median, and by about 0.3 e at most, in perchlorates, where our DFT code's match a calculation with all the electrons."}, "notes": ["A Bader charge is not an oxidation state: in a salt it's usually smaller, and in an alloy it also counts how the atoms share the space.", "Our own script averages the atoms' charges, and gives any maximum of the density on a bond between two like atoms of a non-metal or metalloid to those atoms.", "Electrons between the atoms, as in an electride, count as an atom's unless the density has a maximum there.", "The values leave out spin–orbit coupling."], "values": {"mean_charges_e": {"Hf": 1.48, "Rh": -1.71, "Cu": -1.25}, "mean_basin_volumes_Å3": {"Hf": 14.2, "Rh": 21.6, "Cu": 17.9}}, "structure": {"cell": {"a": 3.236, "c": 6.477}, "sites": [["Hf", "2g", 0, 0, 0.2519], ["Rh", "1c", 0.5, 0.5, 0], ["Cu", "1d", 0.5, 0.5, 0.5]], "relaxed_in": "r²SCAN", "starting_structure": "a calculated one from the Alexandria database"}, "ground_state": {"method": "r²SCAN", "program": "our DFT code", "energy_above_hull_meV_per_atom": 67, "magnetic_order": "none"}, "run_times": {"this_property": ["Our DFT code, r²SCAN single point with Bader charges (4 atoms, 3,150 k-points): 35 s on 4 vCPUs (Intel Xeon)."]}}